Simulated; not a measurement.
{"series": "A molecule parts over two of the surface's atoms (the etchant: HF; the surface: GaAs(110), with one OH on each top Ga and one H on each top As; the atoms to which its halves are drawn: Ga and OH)", "what_changes": "the proton's relay", "about": "These values are gathered from the members' own records, and the series may have further members that aren't given here. A pair of members is compared in the methods that have both. The methods disagree on it if two put it in opposite orders, each by more than any stated margin, and it's otherwise too close to tell if one is within that margin. Signs are counted likewise. A percentage is null where the mean size is within the margin. Agreement between methods doesn't show that they're right.", "quantities": [{"quantity": "the barrier from the lowest earlier minimum on the surface to the saddle, in eV", "methods_and_checks": ["Plane-wave PAW DFT on slabs in the DFT code, with no zero-point terms. A learned potential proposed the structures, r²SCAN+rVV10 converged them, and any other method is a single point on those. This sort of step hasn't been checked against measurements. Where 17 saddles from the same search were set against experiments, mostly for small molecules on silicon and metals, r²SCAN+rVV10's energy from the gas was off by 0.38 eV on average (70% of their mean size), and too low in 16. RPBE has no dispersion term, so can put a state that dispersion binds, as it does a large adsorbed molecule, far too high. The methods' agreement is therefore also counted without it."], "members": [{"member": "HF", "note": "It counts from an adsorbed form off the path, in which one gas lies 5.6 Å from the nearest of the surface's reacting atoms, and 0.38 eV of it in r²SCAN+rVV10 is only the rise from there to the path's start.", "r²SCAN+rVV10": 0.47, "HSE06-D3(BJ)": 0.57, "rev-vdW-DF2": 0.49, "RPBE": 0.63, "ωB97M-V": 0.5}, {"member": "H₂O", "r²SCAN+rVV10": 0.13, "HSE06-D3(BJ)": 0.23, "rev-vdW-DF2": 0.19, "RPBE": 0.32, "ωB97M-V": 0.16}, {"member": "NH₃", "note": "Its own record lists a doubt. It counts from an adsorbed form off the path, in which one gas lies 5.3 Å from the nearest of the surface's reacting atoms, and 0.13 eV of it in r²SCAN+rVV10 is only the rise from there to the path's start.", "r²SCAN+rVV10": 0.3, "HSE06-D3(BJ)": 0.44, "rev-vdW-DF2": 0.35, "RPBE": 0.58, "ωB97M-V": 0.4}, {"member": "none", "r²SCAN+rVV10": 0.31, "HSE06-D3(BJ)": 0.41, "rev-vdW-DF2": 0.33, "RPBE": 0.55, "ωB97M-V": 0.35}], "agreement": {"margin": 0.03, "all methods but RPBE": {"on_each_member's_sign": {"agree": 4, "disagree": 0}, "on_each_pair's_order": {"agree": 5, "disagree": 0, "too_close_to_tell": 1}}, "all methods": {"on_each_member's_sign": {"agree": 4, "disagree": 0}, "on_each_pair's_order": {"agree": 5, "disagree": 0, "too_close_to_tell": 1}}, "HSE06-D3(BJ) against r²SCAN+rVV10": {"on_each_member's_sign": {"agree": 4, "disagree": 0}, "on_each_pair's_order": {"agree": 5, "disagree": 0, "too_close_to_tell": 1}, "mean_difference": 0.11, "mean_absolute_difference_as_percent_of_the_mean_size": 36.4, "mean_absolute_difference_in_changes_between_members_as_percent_of_their_mean_size": 11.7}, "rev-vdW-DF2 against r²SCAN+rVV10": {"on_each_member's_sign": {"agree": 4, "disagree": 0}, "on_each_pair's_order": {"agree": 5, "disagree": 0, "too_close_to_tell": 1}, "mean_difference": 0.0375, "mean_absolute_difference_as_percent_of_the_mean_size": 12.4, "mean_absolute_difference_in_changes_between_members_as_percent_of_their_mean_size": 14.6}, "ωB97M-V against r²SCAN+rVV10": {"on_each_member's_sign": {"agree": 4, "disagree": 0}, "on_each_pair's_order": {"agree": 5, "disagree": 0, "too_close_to_tell": 1}, "mean_difference": 0.05, "mean_absolute_difference_as_percent_of_the_mean_size": 16.5, "mean_absolute_difference_in_changes_between_members_as_percent_of_their_mean_size": 21.4}, "RPBE against r²SCAN+rVV10": {"on_each_member's_sign": {"agree": 4, "disagree": 0}, "on_each_pair's_order": {"agree": 5, "disagree": 0, "too_close_to_tell": 1}, "mean_difference": 0.218, "mean_absolute_difference_as_percent_of_the_mean_size": 71.9, "mean_absolute_difference_in_changes_between_members_as_percent_of_their_mean_size": 39.8}}}, {"quantity": "the largest rise on the whole way from the reactants to the products, any desorption included, in eV", "methods_and_checks": ["Plane-wave PAW DFT on slabs in the DFT code, with no zero-point terms. A learned potential proposed the structures, r²SCAN+rVV10 converged them, and any other method is a single point on those. This sort of step hasn't been checked against measurements. Where 17 saddles from the same search were set against experiments, mostly for small molecules on silicon and metals, r²SCAN+rVV10's energy from the gas was off by 0.38 eV on average (70% of their mean size), and too low in 16. RPBE has no dispersion term, so can put a state that dispersion binds, as it does a large adsorbed molecule, far too high. The methods' agreement is therefore also counted without it."], "members": [{"member": "HF", "note": "It counts from an adsorbed form off the path, in which one gas lies 5.6 Å from the nearest of the surface's reacting atoms, and 0.38 eV of it in r²SCAN+rVV10 is only the rise from there to the path's start. It includes the relay's own desorption.", "r²SCAN+rVV10": 1.46, "HSE06-D3(BJ)": 1.41, "rev-vdW-DF2": 1.36, "RPBE": 0.63, "ωB97M-V": 1.28}, {"member": "H₂O", "note": "It includes the relay's own desorption. In r²SCAN+rVV10 its surface after the step lies 0.29 eV above the lowest product found, so a better way to the gas may need up to that much less.", "r²SCAN+rVV10": 1.54, "HSE06-D3(BJ)": 1.44, "rev-vdW-DF2": 1.32, "RPBE": 0.6, "ωB97M-V": 1.41}, {"member": "NH₃", "note": "Its own record lists a doubt. It includes the relay's own desorption.", "r²SCAN+rVV10": 1.3, "HSE06-D3(BJ)": 1.15, "rev-vdW-DF2": 1.09, "RPBE": 0.58, "ωB97M-V": 1.14}, {"member": "none", "r²SCAN+rVV10": 0.6, "HSE06-D3(BJ)": 0.5, "rev-vdW-DF2": 0.46, "RPBE": 0.55, "ωB97M-V": 0.5}], "agreement": {"margin": 0.03, "all methods but RPBE": {"on_each_member's_sign": {"agree": 4, "disagree": 0}, "on_each_pair's_order": {"agree": 5, "disagree": 1}}, "all methods": {"on_each_member's_sign": {"agree": 4, "disagree": 0}, "on_each_pair's_order": {"agree": 3, "disagree": 1, "too_close_to_tell": 2}}, "HSE06-D3(BJ) against r²SCAN+rVV10": {"on_each_member's_sign": {"agree": 4, "disagree": 0}, "on_each_pair's_order": {"agree": 5, "disagree": 0, "too_close_to_tell": 1}, "mean_difference": -0.1, "mean_absolute_difference_as_percent_of_the_mean_size": 8.2, "mean_absolute_difference_in_changes_between_members_as_percent_of_their_mean_size": 10.1}, "rev-vdW-DF2 against r²SCAN+rVV10": {"on_each_member's_sign": {"agree": 4, "disagree": 0}, "on_each_pair's_order": {"agree": 5, "disagree": 1}, "mean_difference": -0.167, "mean_absolute_difference_as_percent_of_the_mean_size": 13.7, "mean_absolute_difference_in_changes_between_members_as_percent_of_their_mean_size": 14.4}, "ωB97M-V against r²SCAN+rVV10": {"on_each_member's_sign": {"agree": 4, "disagree": 0}, "on_each_pair's_order": {"agree": 6, "disagree": 0}, "mean_difference": -0.143, "mean_absolute_difference_as_percent_of_the_mean_size": 11.6, "mean_absolute_difference_in_changes_between_members_as_percent_of_their_mean_size": 9.1}, "RPBE against r²SCAN+rVV10": {"on_each_member's_sign": {"agree": 4, "disagree": 0}, "on_each_pair's_order": {"agree": 3, "disagree": 0, "too_close_to_tell": 3}, "mean_difference": -0.635, "mean_absolute_difference_as_percent_of_the_mean_size": 51.8, "mean_absolute_difference_in_changes_between_members_as_percent_of_their_mean_size": 93.3}}}, {"quantity": "the saddle's energy from the gas, in eV", "methods_and_checks": ["Plane-wave PAW DFT on slabs in the DFT code, with no zero-point terms. A learned potential proposed the structures, r²SCAN+rVV10 converged them, and any other method is a single point on those. This sort of step hasn't been checked against measurements. Where 17 saddles from the same search were set against experiments, mostly for small molecules on silicon and metals, r²SCAN+rVV10's energy from the gas was off by 0.38 eV on average (70% of their mean size), and too low in 16. RPBE has no dispersion term, so can put a state that dispersion binds, as it does a large adsorbed molecule, far too high. The methods' agreement is therefore also counted without it."], "members": [{"member": "HF", "r²SCAN+rVV10": -1.39, "HSE06-D3(BJ)": -1.18, "rev-vdW-DF2": -1.25, "RPBE": -0.42, "ωB97M-V": -1.15}, {"member": "H₂O", "r²SCAN+rVV10": -1.29, "HSE06-D3(BJ)": -1.08, "rev-vdW-DF2": -1.12, "RPBE": -0.35, "ωB97M-V": -1.07}, {"member": "NH₃", "note": "Its own record lists a doubt.", "r²SCAN+rVV10": -1.22, "HSE06-D3(BJ)": -1.03, "rev-vdW-DF2": -1.1, "RPBE": -0.23, "ωB97M-V": -0.97}, {"member": "none", "r²SCAN+rVV10": -0.59, "HSE06-D3(BJ)": -0.44, "rev-vdW-DF2": -0.51, "RPBE": 0.05, "ωB97M-V": -0.45}], "agreement": {"margin": 0.03, "all methods but RPBE": {"on_each_member's_sign": {"agree": 4, "disagree": 0}, "on_each_pair's_order": {"agree": 5, "disagree": 0, "too_close_to_tell": 1}}, "all methods": {"on_each_member's_sign": {"agree": 3, "disagree": 1}, "on_each_pair's_order": {"agree": 5, "disagree": 0, "too_close_to_tell": 1}}, "HSE06-D3(BJ) against r²SCAN+rVV10": {"on_each_member's_sign": {"agree": 4, "disagree": 0}, "on_each_pair's_order": {"agree": 6, "disagree": 0}, "mean_difference": 0.19, "mean_absolute_difference_as_percent_of_the_mean_size": 16.9, "mean_absolute_difference_in_changes_between_members_as_percent_of_their_mean_size": 8.1}, "rev-vdW-DF2 against r²SCAN+rVV10": {"on_each_member's_sign": {"agree": 4, "disagree": 0}, "on_each_pair's_order": {"agree": 5, "disagree": 0, "too_close_to_tell": 1}, "mean_difference": 0.127, "mean_absolute_difference_as_percent_of_the_mean_size": 11.4, "mean_absolute_difference_in_changes_between_members_as_percent_of_their_mean_size": 11.7}, "ωB97M-V against r²SCAN+rVV10": {"on_each_member's_sign": {"agree": 4, "disagree": 0}, "on_each_pair's_order": {"agree": 6, "disagree": 0}, "mean_difference": 0.212, "mean_absolute_difference_as_percent_of_the_mean_size": 18.9, "mean_absolute_difference_in_changes_between_members_as_percent_of_their_mean_size": 14.2}, "RPBE against r²SCAN+rVV10": {"on_each_member's_sign": {"agree": 3, "disagree": 1}, "on_each_pair's_order": {"agree": 6, "disagree": 0}, "mean_difference": 0.885, "mean_absolute_difference_as_percent_of_the_mean_size": 78.8, "mean_absolute_difference_in_changes_between_members_as_percent_of_their_mean_size": 43.7}}}, {"quantity": "the adsorption energy, in eV", "methods_and_checks": ["Plane-wave PAW DFT on slabs in the DFT code, with no zero-point terms. A learned potential proposed the structures, r²SCAN+rVV10 converged them, and any other method is a single point on those. This sort of step hasn't been checked against measurements. Where 17 saddles from the same search were set against experiments, mostly for small molecules on silicon and metals, r²SCAN+rVV10's energy from the gas was off by 0.38 eV on average (70% of their mean size), and too low in 16. RPBE has no dispersion term, so can put a state that dispersion binds, as it does a large adsorbed molecule, far too high. The methods' agreement is therefore also counted without it."], "members": [{"member": "HF", "r²SCAN+rVV10": -1.86, "HSE06-D3(BJ)": -1.76, "rev-vdW-DF2": -1.74, "RPBE": -1.05, "ωB97M-V": -1.65}, {"member": "H₂O", "r²SCAN+rVV10": -1.42, "HSE06-D3(BJ)": -1.3, "rev-vdW-DF2": -1.31, "RPBE": -0.67, "ωB97M-V": -1.23}, {"member": "NH₃", "note": "Its own record lists a doubt.", "r²SCAN+rVV10": -1.52, "HSE06-D3(BJ)": -1.47, "rev-vdW-DF2": -1.45, "RPBE": -0.81, "ωB97M-V": -1.36}, {"member": "none", "r²SCAN+rVV10": -0.89, "HSE06-D3(BJ)": -0.84, "rev-vdW-DF2": -0.84, "RPBE": -0.5, "ωB97M-V": -0.8}], "agreement": {"margin": 0.03, "all methods but RPBE": {"on_each_member's_sign": {"agree": 4, "disagree": 0}, "on_each_pair's_order": {"agree": 6, "disagree": 0}}, "all methods": {"on_each_member's_sign": {"agree": 4, "disagree": 0}, "on_each_pair's_order": {"agree": 6, "disagree": 0}}, "HSE06-D3(BJ) against r²SCAN+rVV10": {"on_each_member's_sign": {"agree": 4, "disagree": 0}, "on_each_pair's_order": {"agree": 6, "disagree": 0}, "mean_difference": 0.08, "mean_absolute_difference_as_percent_of_the_mean_size": 5.6, "mean_absolute_difference_in_changes_between_members_as_percent_of_their_mean_size": 8.6}, "rev-vdW-DF2 against r²SCAN+rVV10": {"on_each_member's_sign": {"agree": 4, "disagree": 0}, "on_each_pair's_order": {"agree": 6, "disagree": 0}, "mean_difference": 0.0875, "mean_absolute_difference_as_percent_of_the_mean_size": 6.2, "mean_absolute_difference_in_changes_between_members_as_percent_of_their_mean_size": 8.3}, "ωB97M-V against r²SCAN+rVV10": {"on_each_member's_sign": {"agree": 4, "disagree": 0}, "on_each_pair's_order": {"agree": 6, "disagree": 0}, "mean_difference": 0.163, "mean_absolute_difference_as_percent_of_the_mean_size": 11.4, "mean_absolute_difference_in_changes_between_members_as_percent_of_their_mean_size": 13.0}, "RPBE against r²SCAN+rVV10": {"on_each_member's_sign": {"agree": 4, "disagree": 0}, "on_each_pair's_order": {"agree": 6, "disagree": 0}, "mean_difference": 0.665, "mean_absolute_difference_as_percent_of_the_mean_size": 46.7, "mean_absolute_difference_in_changes_between_members_as_percent_of_their_mean_size": 43.2}}}, {"quantity": "the reaction energy, in eV", "methods_and_checks": ["Plane-wave PAW DFT on slabs in the DFT code, with no zero-point terms. A learned potential proposed the structures, r²SCAN+rVV10 converged them, and any other method is a single point on those. This sort of step hasn't been checked against measurements. Where 17 saddles from the same search were set against experiments, mostly for small molecules on silicon and metals, r²SCAN+rVV10's energy from the gas was off by 0.38 eV on average (70% of their mean size), and too low in 16. RPBE has no dispersion term, so can put a state that dispersion binds, as it does a large adsorbed molecule, far too high. The methods' agreement is therefore also counted without it. A relay comes back unchanged, so it can't change this energy. Any differences here only show which forms of the surface and the product each case's search found."], "members": [{"member": "HF", "r²SCAN+rVV10": -0.4, "HSE06-D3(BJ)": -0.35, "rev-vdW-DF2": -0.38, "RPBE": -0.45, "ωB97M-V": -0.38}, {"member": "H₂O", "note": "It's to the lowest product found. The path's own is -0.11 eV in r²SCAN+rVV10.", "r²SCAN+rVV10": -0.4, "HSE06-D3(BJ)": -0.35, "rev-vdW-DF2": -0.38, "RPBE": -0.45, "ωB97M-V": -0.37}, {"member": "NH₃", "note": "Its own record lists a doubt.", "r²SCAN+rVV10": -0.4, "HSE06-D3(BJ)": -0.35, "rev-vdW-DF2": -0.38, "RPBE": -0.45, "ωB97M-V": -0.38}, {"member": "none", "r²SCAN+rVV10": -0.4, "HSE06-D3(BJ)": -0.35, "rev-vdW-DF2": -0.38, "RPBE": -0.45, "ωB97M-V": -0.38}], "agreement": {"margin": 0.03, "all methods but RPBE": {"on_each_member's_sign": {"agree": 4, "disagree": 0}, "on_each_pair's_order": {"agree": 0, "disagree": 0, "too_close_to_tell": 6}}, "all methods": {"on_each_member's_sign": {"agree": 4, "disagree": 0}, "on_each_pair's_order": {"agree": 0, "disagree": 0, "too_close_to_tell": 6}}, "HSE06-D3(BJ) against r²SCAN+rVV10": {"on_each_member's_sign": {"agree": 4, "disagree": 0}, "on_each_pair's_order": {"agree": 0, "disagree": 0, "too_close_to_tell": 6}, "mean_difference": 0.05, "mean_absolute_difference_as_percent_of_the_mean_size": 12.5, "mean_absolute_difference_in_changes_between_members_as_percent_of_their_mean_size": null}, "rev-vdW-DF2 against r²SCAN+rVV10": {"on_each_member's_sign": {"agree": 4, "disagree": 0}, "on_each_pair's_order": {"agree": 0, "disagree": 0, "too_close_to_tell": 6}, "mean_difference": 0.02, "mean_absolute_difference_as_percent_of_the_mean_size": 5.0, "mean_absolute_difference_in_changes_between_members_as_percent_of_their_mean_size": null}, "ωB97M-V against r²SCAN+rVV10": {"on_each_member's_sign": {"agree": 4, "disagree": 0}, "on_each_pair's_order": {"agree": 0, "disagree": 0, "too_close_to_tell": 6}, "mean_difference": 0.0225, "mean_absolute_difference_as_percent_of_the_mean_size": 5.6, "mean_absolute_difference_in_changes_between_members_as_percent_of_their_mean_size": null}, "RPBE against r²SCAN+rVV10": {"on_each_member's_sign": {"agree": 4, "disagree": 0}, "on_each_pair's_order": {"agree": 0, "disagree": 0, "too_close_to_tell": 6}, "mean_difference": -0.05, "mean_absolute_difference_as_percent_of_the_mean_size": 12.5, "mean_absolute_difference_in_changes_between_members_as_percent_of_their_mean_size": null}}}]}